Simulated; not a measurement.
{"material": "ZrO2 with Ta on 12.5% of the cation sites and compensating vacancies on 3.12% of the cation sites, stress-free", "series": ["Fluorite oxides with 4 Ta on cation sites and 1 cation vacancy, in a cell of 32 formula units, stress-free: the host changes", "ZrO2 with 4 X on cation sites and 1 cation vacancy, in a cell of 32 formula units, stress-free: the element X changes"], "method": "Plane-wave PAW DFT in our DFT code, with static nuclei, in a neutral periodic cell of 32 formula units, Zr27Ta4O64. Structures were searched with the learned potential PET-MAD, which also proposed the steps, and relaxed on r²SCAN+rVV10's forces at the k-point (¼, ¼, ¼). Values in r²SCAN, PBEsol and LDA are each relaxed again in that functional, on its own lattice, and HSE06's are single points on the r²SCAN+rVV10 structures. Energies, gaps and charges are taken on four k-points that include Γ, after a search for lower electronic states, which also tries spin in the main method, and in the others if the gap is narrow. A gap is between the last filled and the first empty level there, a defect's included. The smooth cutoff is centred at 570 eV, or 510 eV in HSE06. The cell's edges are free and its angles held. The polar phase's long axis is a, its polar and spacer layers alternate along b, and its polar axis is c. Space groups are those of the pure oxides. The starting state was tested for a plateau by relaxing its atoms further, towards 0.001 eV/Å, and then its cell if they moved, and any fall of over 0.5 meV per formula unit was kept. The reversed states and any minimum on a route weren't tested so. The cations are in one fixed quasi-random arrangement. VASP 6.6.1 repeated the r²SCAN+rVV10 points at (¼, ¼, ¼) and 600 eV. Coordinations are Hoppe's effective ones, with their weighted bond lengths. The dopants' and vacancies' sites aren't searched again in the reversed state, so it can differ in energy. Uniform reversal is a climbing elastic band on which the rows of anions along c are held in step, as is the ions' net shift along a and b. The atoms are otherwise free. A barrier is its top over the starting state. That top wasn't tested for a second unstable direction, so a lower way may lie beside it. The polarisation is half the charge that a reversal moves along c, by Berry phases. Those phases, and the images' and the reversed state's energies, are at (¼, ¼, ¼). The steepest slope is the field along c at which the band's own path would run downhill throughout. Nothing is relaxed in a field, so it only estimates the intrinsic coercive field. Real films switch by nuclei and moving walls, at lower fields. The free path holds no atoms, and its barrier depends on the cell's size. It was searched with PET-MAD, on which its way between the saddles rests. The other methods have only the saddle that is highest in the main one.", "known_errors": ["The checks against measurements give mean differences, for r²SCAN+rVV10 unless another method is named. Our marks were set beforehand. A value's is in brackets, and changes between compositions or stresses have to be within 50% of their size, with 80% going the right way.", "The polarisation by the tetragonal route, against spontaneous ones inferred from Y-doped HfO2 films: 12% off on 3 values (mark 20%). This met our marks.", "That polarisation, against √3 times the remanent one of (111) HfO2 films with Ce, Y or Zr: 2.1 times as large on 5 values (mark 20%); the changes are 46% off; 2 of 2 go the right way. This missed our marks. A remanent value counts only the part of a film that is polar and switches.", "The steepest slope of a uniform reversal's energy against its polarisation, on the route where it's least, against the coercive fields along c of (111) HfO2 films with Ce, Y or Zr: 7.7 times as large on 5 values (mark 50%). This missed our marks. Films switch by nuclei and moving walls.", "Barriers have no measured values. Other dopants weren't checked, nor the effects of vacancies or strain.", "VASP's r²SCAN+rVV10 differs by 4% on 22 barriers (of 74 meV per formula unit on average).", "In undoped crystals, on 24 barriers (of 106 meV per formula unit on average), the differences from the RPA are 5% for r²SCAN+rVV10, 7% for r²SCAN, 5% for PBEsol, 9% for LDA and 12% for HSE06.", "The free path is searched twice, the second time harder, and the lower sound one is kept. ", "Our DFT code warns that the Berry phases' mesh is coarse, but 2×2×4 k-points changed 15 polarisations by 0.3% at most.", "Another quasi-random arrangement of the dopants changed 48 uniform barriers by 11% on average, and 37 meV per formula unit at most."], "starting_state": {"r²SCAN+rVV10": {"a_b_c_A": [5.254, 5.032, 5.065], "volume_per_cation_site_A3": 33.47, "by_element": {"Ta": {"coordination": 6.6, "bond_A": 2.039, "bader_charge_e": 3.04}, "Zr": {"coordination": 6.7, "bond_A": 2.141, "bader_charge_e": 2.69}, "O": {"coordination": 3.3, "bond_A": 2.123, "bader_charge_e": -1.32}}, "mean_anion_shifts_from_fluorite_A": {"tetragonal_along_a": 0.358, "polar_along_c": 0.288, "antipolar_along_c": 0.288}}, "gap_eV": {"r²SCAN+rVV10": 3.87, "HSE06": 4.96}}, "uniform_reversal": {"by the tetragonal structure": {"motion": "The threefold oxygens go back through their fluorite sites, and the same layers end polar.", "barrier_meV_per_formula_unit": {"r²SCAN+rVV10": 42.3, "r²SCAN": 38.4, "PBEsol": 42.4, "LDA": 42.2, "HSE06": 35.5, "r²SCAN+rVV10 in VASP": 42.5}, "polarisation_uC_per_cm2": {"r²SCAN+rVV10": 55.2, "r²SCAN": 52.5, "PBEsol": 55.8, "LDA": 58.4}, "steepest_slope_as_a_field_there_and_back_MV_per_cm": {"r²SCAN+rVV10": [7.8, 10.6], "r²SCAN": [6.9, 9.3], "PBEsol": [7.9, 10.1], "LDA": [8.3, 11.2]}, "reversed_state's_energy_meV_per_formula_unit": {"r²SCAN+rVV10": 8.4, "r²SCAN": 8.7, "PBEsol": 8.4, "LDA": 8.4}, "r²SCAN+rVV10": {"tetragonal_minimum": "yes", "anions'_mean_travel_against_the_cations_A": 0.588, "effective_charge_of_an_anion_over_that_travel_e": -1.96, "images": {"charge_switched_uC_per_cm2": [0.0, 8.6, 18.3, 28.5, 39.5, 47.9, 55.8, 65.1, 74.1, 82.1, 93.2, 102.6, 110.4], "energy_meV_per_formula_unit": [0.0, 7.6, 22.8, 36.7, 41.6, 34.2, 26.7, 33.4, 40.2, 42.4, 36.6, 17.3, 8.4], "largest_force_left_eV_per_A": 0.04}}, "top": {"r²SCAN+rVV10": {"a_b_c_A": [5.259, 5.058, 5.082], "volume_per_cation_site_A3": 33.79, "by_element": {"Ta": {"coordination": 6.0, "bond_A": 2.018, "bader_charge_e": 3.03}, "Zr": {"coordination": 6.4, "bond_A": 2.132, "bader_charge_e": 2.69}, "O": {"coordination": 3.1, "bond_A": 2.114, "bader_charge_e": -1.32}}, "mean_anion_shifts_from_fluorite_A": {"tetragonal_along_a": 0.329, "polar_along_c": -0.144, "antipolar_along_c": -0.16}}, "gap_eV": {"r²SCAN+rVV10": 4.04, "HSE06": 5.17}}}, "with the layers changing roles": {"motion": "The spacer layers turn polar as the polar ones turn into spacers. Halfway is the Pbcn structure, or the tetragonal one where the antipolar shift vanishes.", "barrier_meV_per_formula_unit": {"r²SCAN+rVV10": 43.8, "r²SCAN": 40.5, "PBEsol": 43.3, "LDA": 39.7, "HSE06": 42.5, "r²SCAN+rVV10 in VASP": 44.3}, "polarisation_uC_per_cm2": {"r²SCAN+rVV10": 53.4, "r²SCAN": 51.0, "PBEsol": 54.2, "LDA": 56.6}, "steepest_slope_as_a_field_there_and_back_MV_per_cm": {"r²SCAN+rVV10": [7.6, 7.5], "r²SCAN": [6.8, 5.6], "PBEsol": [7.4, 8.3], "LDA": [7.6, 9.1]}, "reversed_state's_energy_meV_per_formula_unit": {"r²SCAN+rVV10": 4.1, "r²SCAN": 2.9, "PBEsol": 3.5, "LDA": 4.9}, "antipolar_shift_near_halfway_A": {"r²SCAN+rVV10": 0.04, "r²SCAN": 0.09, "PBEsol": 0.03, "LDA": 0.01}, "r²SCAN+rVV10": {"anions'_mean_travel_against_the_cations_A": 0.569, "effective_charge_of_an_anion_over_that_travel_e": -1.96, "images": {"charge_switched_uC_per_cm2": [0.0, 6.3, 12.9, 20.1, 27.4, 37.5, 54.9, 55.1, 57.5, 69.1, 75.3, 83.1, 90.5, 97.3, 103.7, 106.9], "energy_meV_per_formula_unit": [0.0, 4.0, 12.6, 22.7, 33.8, 41.3, 43.7, 43.8, 43.8, 42.3, 38.4, 32.1, 24.2, 14.1, 5.6, 4.1], "largest_force_left_eV_per_A": 0.07}}, "top": {"r²SCAN+rVV10": {"a_b_c_A": [5.234, 5.066, 5.065], "volume_per_cation_site_A3": 33.58, "by_element": {"Ta": {"coordination": 5.4, "bond_A": 1.991, "bader_charge_e": 3.03}, "Zr": {"coordination": 6.4, "bond_A": 2.137, "bader_charge_e": 2.69}, "O": {"coordination": 3.0, "bond_A": 2.113, "bader_charge_e": -1.33}}, "mean_anion_shifts_from_fluorite_A": {"tetragonal_along_a": 0.299, "polar_along_c": -0.014, "antipolar_along_c": 0.045}}, "gap_eV": {"r²SCAN+rVV10": 4.06, "HSE06": 5.18}}}, "across the cation planes": {"motion": "The threefold oxygens go on through a plane of cations, by the Pbcm structure. That moves charge the opposite way to the other two routes.", "barrier_meV_per_formula_unit": {"r²SCAN+rVV10": 125.3, "r²SCAN": 135.8, "PBEsol": 128.1, "LDA": 125.7, "HSE06": 154.4, "r²SCAN+rVV10 in VASP": 126.3}, "polarisation_uC_per_cm2": {"r²SCAN+rVV10": 66.3, "r²SCAN": 68.3, "PBEsol": 66.2, "LDA": 65.5}, "steepest_slope_as_a_field_there_and_back_MV_per_cm": {"r²SCAN+rVV10": [14.9, 15.7], "r²SCAN": [15.7, 16.5], "PBEsol": [16.0, 16.6], "LDA": [16.2, 16.8]}, "reversed_state's_energy_meV_per_formula_unit": {"r²SCAN+rVV10": 2.9, "r²SCAN": 3.4, "PBEsol": 2.7, "LDA": 2.1}, "r²SCAN+rVV10": {"anions'_mean_travel_against_the_cations_A": 0.681, "effective_charge_of_an_anion_over_that_travel_e": -2.04, "images": {"charge_switched_uC_per_cm2": [0.0, 8.5, 19.8, 33.9, 50.1, 68.0, 87.1, 101.3, 114.0, 124.3, 132.7], "energy_meV_per_formula_unit": [0.0, 8.0, 35.8, 79.0, 113.5, 125.3, 113.3, 80.0, 38.5, 11.4, 2.9], "largest_force_left_eV_per_A": 0.03}}, "top": {"r²SCAN+rVV10": {"a_b_c_A": [5.268, 4.981, 4.998], "volume_per_cation_site_A3": 32.78, "by_element": {"Ta": {"coordination": 5.8, "bond_A": 1.992, "bader_charge_e": 3.02}, "Zr": {"coordination": 6.3, "bond_A": 2.136, "bader_charge_e": 2.67}, "O": {"coordination": 3.0, "bond_A": 2.101, "bader_charge_e": -1.32}}, "mean_anion_shifts_from_fluorite_A": {"tetragonal_along_a": 0.366, "polar_along_c": 0.63, "antipolar_along_c": 0.631}}, "gap_eV": {"r²SCAN+rVV10": 3.74, "HSE06": 4.8}}}}, "easiest_uniform_route": {"r²SCAN+rVV10": "by the tetragonal structure or with the layers changing roles (within 2 meV)", "r²SCAN": "by the tetragonal structure", "PBEsol": "by the tetragonal structure or with the layers changing roles (within 2 meV)", "LDA": "with the layers changing roles", "HSE06": "by the tetragonal structure", "r²SCAN+rVV10 in VASP": "by the tetragonal structure or with the layers changing roles (within 2 meV)"}, "lowest_free_path_found": {"search": "PET-MAD relaxed 14 paths, towards 3 reversed states. The one that was kept, by its r²SCAN+rVV10 top, began as the route with the layers changing roles, taken as a moving front. It has 2 high summits in PET-MAD, of which r²SCAN+rVV10 refined 1.", "barrier_meV_per_formula_unit": {"r²SCAN+rVV10": 29.6, "PBEsol": 31.6, "LDA": 30.5, "HSE06": 23.1, "r²SCAN+rVV10 in VASP": 29.9}, "r²SCAN+rVV10": {"barrier_eV_per_cell": 0.95, "barrier_over_the_lowest_uniform_one": 0.7, "rows_of_oxygen_at_the_top": {"under a fifth of the way": 4, "on their way": 8, "over four fifths of the way": 4}}, "top": {"r²SCAN+rVV10": {"a_b_c_A": [5.267, 5.065, 5.08], "volume_per_cation_site_A3": 33.88, "by_element": {"Ta": {"coordination": 5.5, "bond_A": 1.979, "bader_charge_e": 3.03}, "Zr": {"coordination": 6.3, "bond_A": 2.134, "bader_charge_e": 2.69}, "O": {"coordination": 3.0, "bond_A": 2.107, "bader_charge_e": -1.33}}, "mean_anion_shifts_from_fluorite_A": {"tetragonal_along_a": 0.326, "polar_along_c": -0.049, "antipolar_along_c": 0.095}}, "gap_eV": {"r²SCAN+rVV10": 4.28, "HSE06": 5.4}}}, "changes": {"from": "ZrO2, stress-free", "the barrier to uniform reversal by the tetragonal structure, in meV per formula unit": {"r²SCAN+rVV10": 0.1, "r²SCAN": -2.4, "PBEsol": 0.9, "LDA": 3.2, "HSE06": -5.6, "methods_agree_on_the_sign": "no"}, "the barrier to uniform reversal with the layers changing roles, in meV per formula unit": "Not compared, as the two cases' bands pass by different structures halfway.", "the barrier to uniform reversal across the cation planes, in meV per formula unit": {"r²SCAN+rVV10": -3.8, "r²SCAN": -6.6, "PBEsol": -6.7, "LDA": -5.0, "HSE06": -9.4, "methods_agree_on_the_sign": "yes"}, "the barrier on the lowest free path found, in meV per formula unit": {"r²SCAN+rVV10": -12.6, "PBEsol": -10.0, "LDA": -7.8, "HSE06": -17.8, "methods_agree_on_the_sign": "yes among these, but there is no value in r²SCAN", "note": "The two paths lead to different reversed states, by different routes, which the methods can rank differently. The two paths differ in kind, as only one has its rows in step at its top."}, "the polarisation that reverses by the tetragonal structure, in μC/cm²": {"r²SCAN+rVV10": 1.5, "r²SCAN": 0.8, "PBEsol": 1.3, "LDA": 2.0, "methods_agree_on_the_sign": "yes"}, "the polarisation that reverses across the cation planes, in μC/cm²": {"r²SCAN+rVV10": -0.2, "r²SCAN": 0.5, "PBEsol": 0.0, "LDA": -0.6, "methods_agree_on_the_sign": "no"}}, "r²SCAN+rVV10_structure_at_the_top_by_the_tetragonal_structure": {"cell_A": [[10.517, 0.0, 0.0], [0.0, 10.115, 0.0], [0.0, 0.0, 10.163]], "fractional_positions": {"Ta": "0.9844 0.0030 0.0292; 0.2628 0.5189 0.2950; 0.4856 0.5148 0.5420; 0.5188 0.7680 0.7621", "Zr": "0.0046 0.9960 0.5204; 0.0142 0.2448 0.2740; 0.0075 0.2407 0.7779; 0.9825 0.5058 0.0245; 0.9963 0.5076 0.5325; 0.0160 0.7400 0.2838; 0.0157 0.7533 0.7637; 0.2613 0.0073 0.2846; 0.2612 0.9856 0.7638; 0.2416 0.2479 0.0273; 0.2436 0.2494 0.5343; 0.2456 0.5098 0.7781; 0.2379 0.7433 0.0290; 0.4815 0.0034 0.0373; 0.4906 0.0100 0.5287; 0.5099 0.2483 0.2834; 0.5070 0.2452 0.7847; 0.4789 0.5067 0.0341; 0.5090 0.7398 0.2918; 0.7568 0.0004 0.2773; 0.7626 0.0037 0.7699; 0.7315 0.2429 0.0279; 0.7517 0.2423 0.5203; 0.7645 0.5015 0.2794; 0.7563 0.5041 0.7750; 0.7291 0.7390 0.0313; 0.7555 0.7475 0.5275", "O": "0.1389 0.1080 0.1523; 0.1141 0.1259 0.4077; 0.1519 0.1207 0.6609; 0.0912 0.1098 0.9119; 0.0751 0.3496 0.1113; 0.1828 0.3606 0.3646; 0.0804 0.3492 0.6159; 0.1650 0.3488 0.8663; 0.1472 0.6115 0.1604; 0.1112 0.5994 0.3927; 0.1276 0.6069 0.6601; 0.0931 0.6206 0.9077; 0.0640 0.8523 0.1027; 0.1466 0.8709 0.3533; 0.1045 0.8772 0.6344; 0.1764 0.8451 0.8668; 0.3897 0.1417 0.1579; 0.3637 0.1391 0.4110; 0.3945 0.1403 0.6542; 0.3445 0.1106 0.9077; 0.3221 0.4001 0.1470; 0.4266 0.3997 0.3911; 0.3332 0.4046 0.6263; 0.4063 0.3664 0.9015; 0.3865 0.6388 0.1648; 0.3650 0.6282 0.4118; 0.4132 0.6252 0.6814; 0.3354 0.6080 0.9228; 0.3198 0.9010 0.1204; 0.4229 0.9020 0.3685; 0.3838 0.8810 0.6495; 0.4258 0.8633 0.8903; 0.6383 0.1106 0.1512; 0.6136 0.1097 0.4003; 0.6480 0.1275 0.6511; 0.5978 0.1093 0.9008; 0.5730 0.3502 0.1204; 0.6757 0.3465 0.3637; 0.5775 0.3741 0.6226; 0.6620 0.3577 0.8718; 0.6365 0.6077 0.1610; 0.6088 0.6034 0.4193; 0.6447 0.6308 0.6576; 0.5839 0.6269 0.9041; 0.5740 0.8494 0.1262; 0.6686 0.8460 0.3714; 0.6127 0.8734 0.6284; 0.6727 0.8510 0.8643; 0.8940 0.1330 0.1419; 0.8623 0.1331 0.3892; 0.8993 0.1303 0.6405; 0.8479 0.1403 0.8934; 0.8252 0.3930 0.1202; 0.9238 0.3908 0.3718; 0.8298 0.3946 0.6200; 0.9164 0.3971 0.8663; 0.8881 0.6395 0.1481; 0.8641 0.6327 0.3986; 0.8903 0.6347 0.6480; 0.8417 0.6344 0.8998; 0.8220 0.9027 0.1108; 0.9062 0.8841 0.3814; 0.8566 0.8825 0.6354; 0.9261 0.9047 0.8766"}}, "notes_on_the_results": {"doubts": ["In r²SCAN no saddle was found near the free path's top, so it has no value there."]}, "run_times": ["tighter r²SCAN+rVV10 relaxations of the phases in our DFT code, 12 runs (95 atoms): 50 to 216 s each on 8 vCPUs (AMD EPYC, Intel Xeon).", "one route's r²SCAN+rVV10 relaxations and elastic bands in our DFT code, with starts and steps from PET-MAD, 4 runs (95 atoms): 723 to 2,234 s each on 8 vCPUs (AMD EPYC).", "a search for paths with PET-MAD, and its r²SCAN+rVV10 saddles in our DFT code, 2 runs (95 atoms): 1,274 to 2,056 s each on 16 vCPUs (AMD EPYC).", "r²SCAN+rVV10 single points in our DFT code, with a search for lower electronic states and Bader charges (95 atoms): 963 s on 16 vCPUs (AMD EPYC).", "the phases, bands and saddle relaxed again in r²SCAN, in our DFT code, with steps from PET-MAD (95 atoms): 2,610 s on 8 vCPUs (AMD EPYC).", "tighter r²SCAN relaxations of the phases in our DFT code (95 atoms): 444 s on 8 vCPUs (Intel Xeon).", "r²SCAN single points in our DFT code, with a search for lower electronic states (95 atoms): 507 s on 16 vCPUs (Intel Xeon).", "the phases, bands and saddle relaxed again in PBEsol, in our DFT code, with steps from PET-MAD (95 atoms): 1,851 s on 8 vCPUs (AMD EPYC).", "tighter PBEsol relaxations of the phases in our DFT code (95 atoms): 504 s on 8 vCPUs (Intel Xeon).", "PBEsol single points in our DFT code, with a search for lower electronic states (95 atoms): 115 s on 16 vCPUs (AMD EPYC).", "the phases, bands and saddle relaxed again in LDA, in our DFT code, with steps from PET-MAD (95 atoms): 2,846 s on 8 vCPUs (AMD EPYC).", "tighter LDA relaxations of the phases in our DFT code (95 atoms): 193 s on 8 vCPUs (Intel Xeon).", "LDA single points in our DFT code, with a search for lower electronic states (95 atoms): 103 s on 16 vCPUs (Intel Xeon).", "HSE06 single points in our DFT code, with a search for lower electronic states (95 atoms): 65 s on one H200.", "r²SCAN+rVV10 single points in our DFT code, with a search for lower electronic states and Berry phases (95 atoms): 1,236 s on 16 vCPUs (AMD EPYC).", "r²SCAN single points in our DFT code, with a search for lower electronic states and Berry phases (95 atoms): 1,231 s on 16 vCPUs (AMD EPYC).", "PBEsol single points in our DFT code, with a search for lower electronic states and Berry phases (95 atoms): 508 s on 16 vCPUs (AMD EPYC).", "LDA single points in our DFT code, with a search for lower electronic states and Berry phases (95 atoms): 461 s on 16 vCPUs (Intel Xeon).", "r²SCAN+rVV10 single points in our DFT code, with a search for lower electronic states, 2 runs (95 atoms): 121 to 123 s each on 16 vCPUs (AMD EPYC, Intel Xeon 6975P-C)."]}